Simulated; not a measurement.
{"formula": "C13H15NO6", "space_group": "P2_1", "property": "orbital make-up of the electronic states", "method": {"name": "r²SCAN+rVV10, with Löwdin's projections of the states", "program": "our DFT code", "known_error": "In our tests on 61 crystals, our DFT code and VASP agreed within 0.05 eV on a centre and 1 point on a share nine times in ten, but another choice of orbitals often changes a share by 10 to 60% of itself, and typically moves a centre by 0.1 eV, or by 0.3 for an early metal's d and 0.7 for a metal's p."}, "notes": ["Our DFT code projects the states on free atoms' orbitals, made orthogonal by Löwdin's method, and our own script averages over energy, so counts and shares are approximate.", "A shell's centre is the mean energy of the middle 80% of its filled states, over all its element's atoms, and its marks are the means around their 10% and 90% points. Its count includes its share of the bonds, so a formally empty shell has one too.", "What a shell has below the lowest energy that is counted, as in the 2s bands of N, O and F, is left out, so its count can be short.", "Energies are from the valence-band top, and states are counted down to −12 eV. A shell may have gaps between its marks, so its centre is a mean and needn't be a level. Weight in a distant band can pull a mark far out, and the centre too.", "The shares of the highest filled and the lowest empty state are means over any states that are degenerate with them. Those within 0.3 eV can differ, since a flatter band nearby can outweigh that state.", "The rest of the states lies in shells that aren't named, such as most elements' outer s, or in no orbital, as between the atoms.", "The remaining notes are on the crystal's structure and ground state.", "In a crystal of molecules, the gap in r²SCAN+rVV10 was typically 35 to 45% narrower than by G₀W₀ in our tests."], "structure": {"cell": {"a": 5.198, "b": 7.794, "c": 14.515, "beta": 95.76}, "sites": [["C", "2a", 0.0297, 0.0006, 0.4241], ["C", "2a", 0.0521, 0.5798, 0.9971], ["C", "2a", 0.0674, 0.571, 0.9023], ["C", "2a", 0.1056, 0.1931, 0.2419], ["C", "2a", 0.1011, 0.3338, 0.609], ["C", "2a", 0.1164, 0.3322, 0.7161], ["C", "2a", 0.1204, 0.6567, 0.6154], ["C", "2a", 0.1477, 0.6534, 0.7209], ["C", "2a", 0.2426, 0.5, 0.0559], ["C", "2a", 0.2663, 0.4858, 0.864], ["C", "2a", 0.266, 0.485, 0.7606], ["C", "2a", 0.4452, 0.4148, 0.0198], ["C", "2a", 0.4568, 0.4084, 0.9247], ["H", "2a", -0.0174, 0.2237, 0.5839], ["H", "2a", 0.0471, 0.0018, 0.4997], ["H", "2a", 0.022, 0.7744, 0.5913], ["H", "2a", 0.0807, 0.8235, 0.2641], ["H", "2a", 0.1075, 0.1479, 0.9771], ["H", "2a", 0.2267, 0.0014, 0.4037], ["H", "2a", 0.234, 0.5051, 0.13], ["H", "2a", 0.2786, 0.7563, 0.7476], ["H", "2a", 0.3138, 0.6596, 0.5921], ["H", "2a", 0.3743, 0.4511, 0.3667], ["H", "2a", 0.4216, 0.2097, 0.5806], ["H", "2a", 0.3845, 0.843, 0.1033], ["H", "2a", 0.4069, 0.4472, 0.4744], ["H", "2a", 0.4058, 0.853, 0.9342], ["H", "2a", 0.4635, 0.477, 0.7417], ["O", "2a", 0.098, 0.0472, 0.7634], ["O", "2a", 0.133, 0.1489, 0.1534], ["O", "2a", 0.2876, 0.2638, 0.2847], ["O", "2a", 0.3488, 0.3272, 0.5766], ["O", "2a", 0.425, 0.5207, 0.4209], ["O", "2a", 0.477, 0.1584, 0.7555], ["N", "2a", 0.2411, 0.1669, 0.749]], "relaxed_in": "r²SCAN+rVV10", "starting_structure": "a measured one from the Crystallography Open Database"}, "values": {"filled_shells": {"C 2p": {"electrons_per_atom": 2.7, "centre_eV": -4.74, "lower_mark_eV": -9.3, "upper_mark_eV": -1.0}, "H 1s": {"electrons_per_atom": 0.6, "centre_eV": -5.33, "lower_mark_eV": -9.4, "upper_mark_eV": -2.3}, "O 2p": {"electrons_per_atom": 4.5, "centre_eV": -3.93, "lower_mark_eV": -8.3, "upper_mark_eV": -1.2}, "N 2p": {"electrons_per_atom": 1.9, "centre_eV": -7.88, "lower_mark_eV": -8.8, "upper_mark_eV": -5.9}}, "shares_within_0.3_eV_of_the_valence_band_top_percent": {"C 2p": 83, "O 2p": 15, "H 1s": 1, "the rest": 1}, "shares_within_0.3_eV_of_the_conduction_band_bottom_percent": {"O 2p": 53, "N 2p": 38, "C 2p": 4, "H 1s": 1, "the rest": 3}, "shares_of_the_highest_filled_state_percent": {"C 2p": 84, "O 2p": 15, "the rest": 1}, "shares_of_the_lowest_empty_state_percent": {"O 2p": 52, "N 2p": 38, "C 2p": 4, "H 1s": 2, "the rest": 4}}, "ground_state": {"method": "r²SCAN+rVV10", "program": "our DFT code", "energy_above_hull_meV_per_atom": 263, "magnetic_order": "none"}, "run_times": {"this_property": ["Our DFT code, r²SCAN+rVV10 single point with density of states (70 atoms, 60 k-points, 308-point k-mesh for the density of states): 4.8 min on 16 vCPUs (Intel Xeon)."]}}